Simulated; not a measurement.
{"formula": "Ba5Se4S", "space_group": "Immm", "property": "point defect", "of": {"defect": "S vacancy"}, "method": {"name": "HSE06 supercell at one k-point, with the atoms held where r²SCAN+rVV10 left them after a search in PBEsol, and corrected for its size", "program": "VASP 6.6.1, with our DFT code for the band gap and the permittivities, and pydefect 0.10.1 for the correction", "known_error": "Seven anion vacancies' levels were 0.5 eV from measured ones on average."}, "notes": ["Charges from +2 to 0 were calculated, in a supercell of 50 atoms whose images lie 11.4 Å apart. There, at one mean-value k-point, away from Γ, VASP relaxed five defect structures with PBEsol, and then, with r²SCAN+rVV10, the best at each charge that the defect held. A relaxation stops, often at its first step in the second functional, once it is predicted to gain under 4 meV more in the first or 8 meV in the second, and that gain is counted. One that runs out of steps may have up to 50 meV left. The size correction (after Kumagai and Oba) uses a static permittivity of 12.1 to 12.5 by axis.", "The remaining notes are on the crystal's structure and ground state.", "The gap in r²SCAN+rVV10 is typically 20 to 30% too narrow, by our tests."], "caution": "Some of these results are doubtful; see the notes after them.", "values": {"host_band_gap_eV": 2.84, "stable_charges": [2, 1, 0], "further_charges_may_be_stable": true, "transition_levels": [{"charges": "+2/+1", "above_valence_band_eV": 1.73, "below_conduction_band_eV": 1.11}, {"charges": "+1/0", "above_valence_band_eV": 2.77, "below_conduction_band_eV": 0.06}]}, "structure": {"cell": {"a": 4.64, "b": 6.57, "c": 23.216}, "sites": [["Ba", "2a", 0, 0, 0], ["Ba", "4i", 0, 0, 0.2007], ["Ba", "4i", 0, 0, 0.4036], ["Se", "4j", 0.5, 0, 0.0996], ["Se", "4j", 0.5, 0, 0.3016], ["S", "2d", 0.5, 0, 0.5]], "relaxed_in": "r²SCAN+rVV10", "starting_structure": "a calculated one from the Alexandria database"}, "ground_state": {"method": "r²SCAN+rVV10", "program": "our DFT code", "energy_above_hull_meV_per_atom": 4, "magnetic_order": "none"}, "notes_on_the_results": {"notes": ["VASP then ran HSE06 on three of the defect's structures and on the perfect cell, with the atoms held. Those are the states that were stable in r²SCAN or might become so, and the hybrid hasn't tested any other charge. The valence-band top is the perfect cell's highest level, moved by r²SCAN's step from its k-point to the true top, and the gap of 2.8 eV is HSE06's by our DFT code.", "As the Fermi level rises through the gap, the defect's charge goes from +2 to +1, then 0. (+2/+1) lies 1.73 eV above the valence-band top and 1.11 eV below the conduction-band bottom. (+1/0) lies 2.77 eV above the valence-band top and 0.06 eV below the conduction-band bottom. No negative state was found to be stable in the gap.", "Counting from the valence-band top, the study from r²SCAN+rVV10's energies, in the same gap, has (+2/+1) at 1.56 eV; (+1/0) at 2.77 eV.", "At a charge of +2, its 6 nearest Ba (at first 3.22 to 3.28 Å away) move about 0.25 Å outwards. At a charge of +1, with one unpaired electron and 78% of the atoms' spin on six Ba, its 6 nearest Ba (at first 3.22 to 3.28 Å away) move about 0.1 Å outwards. At a charge of 0, its 6 nearest Ba (at first 3.22 to 3.28 Å away) move about 0.05 Å outwards.", "No run was made at a negative charge, since the search stops where PBEsol shows no level of the defect's own for more electrons, so such a state isn't ruled out.", "HSE06 often makes so wide a gap too narrow, by a few tenths of an eV or, in the widest, by over 2 eV, so levels may lie further from one edge or both than is given, and one just inside the true gap may be missed."]}, "run_times": {"this_property": ["Our DFT code, r²SCAN single point, 2 runs (10 atoms): 9 s (25 k-points) and 16 s (120 k-points) on 4 vCPUs (AMD EPYC).", "Our DFT code, r²SCAN single point with band energies, 2 runs (10 atoms, 25 k-points): 10 s (bands at 13 k-points) and 20 s (bands at 59 k-points) on 4 vCPUs (AMD EPYC).", "Our DFT code, HSE06 single point with band energies (10 atoms, 25 k-points, bands at 4 k-points): 1.9 min on 16 vCPUs (Intel Xeon).", "Our DFT code, r²SCAN single point with band energies (10 atoms, 64 k-points, bands at 4 k-points): 31 s on 4 vCPUs (Intel Xeon).", "Our DFT code, r²SCAN DFPT Γ-point phonons, permittivity and Born charges with their ground state (10 atoms, 40 k-points, further k-points of its own for the field's response): 61 s on 16 vCPUs (Intel Xeon).", "pydefect, finite-size charge corrections, 7 runs: 2 to 3 s each on 4 vCPUs, summing to 15 s.", "Its runs, timed or not, include those on the perfect crystal, and the semilocal search for the defect's structures."]}}